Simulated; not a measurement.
{"formula": "W2CoB2", "space_group": "Immm", "property": "electron–phonon coupling and superconductivity", "method": {"name": "Harmonic phonons and their coupling to the electrons by linear response in r²SCAN, without spin–orbit coupling, and then the isotropic Eliashberg equations, with an assumed μ* of 0.13, the conventional value (arXiv:cond-mat/9604124), which we take at the phonons' root mean square energy", "program": "dft", "known_error": "In our tests on 39 superconductors it gave 0.3 to 5.5 times the measured transition temperature, and typically 1.3 times, on 20 its λ was typically 1.5 times the value inferred from experiment, and a few metals that hardly superconduct, or don't, got transitions of up to 12 K."}, "notes": ["The mesh of phonons stands for a supercell 11 Å wide. The electrons' smearing of 0.4 eV, with which the phonons were calculated, can hide a weak charge-density wave. For the sums over the Fermi surface, the phonons and their coupling were interpolated onto a much denser mesh.", "Spin–orbit coupling is left out, which may matter with W.", "A transition temperature of zero means that none was found down to 0.1 K.", "Our own script gets the gap at 0 K, which is Δ and not 2Δ, from the isotropic transition by Mitrović's fit, the coherence length from that gap, and the penetration depth from λ and the plasma energy, as means over directions for a crystal without defects."], "caution": "Some of these results are doubtful; see the notes after them.", "values": {"electron_phonon_coupling_lambda": 0.34, "lambda_by_the_element_that_moves": {"W": 0.17, "Co": 0.08, "B": 0.08}, "three_lowest_branches_share_of_lambda_percent": 24, "most_strongly_coupled_share_of_the_zone_that_gives_half_of_lambda_percent": 44, "superconducting_temperature_K": 0.11, "superconducting_temperature_at_other_mu_star_K": {"0.10": 0.4, "0.16": 0}, "superconducting_temperature_anisotropic_K": 0.24, "superconducting_temperature_by_mcmillans_formula_K": 0.13, "superconducting_temperature_by_allen_and_dynes_formula_K": 0.13, "superconducting_gap_meV": 0.017, "london_penetration_depth_nm": 51, "coherence_length_nm": 3600, "sommerfeld_coefficient_with_phonon_enhancement_mJ_per_K2_per_mol_of_formula_units": 7.9, "states_of_both_spins_at_fermi_level_per_eV_per_atom": 0.5, "plasma_energy_eV": 4.5, "root_mean_square_fermi_speed_1e6_m_per_s": 0.39, "coupling_weighted_logarithmic_mean_phonon_energy_meV": 29, "coupling_weighted_root_mean_square_phonon_energy_meV": 40, "lambda_times_mean_square_phonon_energy_meV2": 540, "phonon_energy_below_which_half_of_lambda_lies_meV": 23, "highest_phonon_energy_meV": 86}, "structure": {"cell": {"a": 3.167, "b": 4.54, "c": 7.067}, "sites": [["W", "4i", 0, 0, 0.2988], ["Co", "2b", 0, 0.5, 0.5], ["B", "4g", 0, 0.2931, 0]], "relaxed_in": "r²SCAN", "starting_structure": "a measured one from the Crystallography Open Database"}, "ground_state": {"method": "r²SCAN", "program": "dft", "energy_above_hull_meV_per_atom": 0, "magnetic_order": "none"}, "notes_on_the_results": {"notes": ["The density of states is averaged over much less than 0.1 eV, and a mean over that range differs from it.", "The anisotropic transition temperature is from equations that let the gap vary over the Fermi surface, and follow the density of states away from the Fermi level. At a quarter of that temperature, the middle 90% of the states at the Fermi level have gaps of 0.018 to 0.052 meV, a spread of 108% of their mean. With a transition under 1 K, that spread is unsure, and isn't among the values.", "With an eighth of the points on the mesh for the Fermi surface, λ comes out within 1%, and the transition within 0.1 K. The full mesh's density of states is within 3% of the converged one. The phonons' own mesh wasn't refined."]}, "run_times": {"this_property": ["r²SCAN single point, 2 runs (5 atoms): 4 s (192 k-points) and 7 s (1,728 k-points) on 4 vCPUs.", "r²SCAN relaxation (5 atoms, 768 k-points, 4 steps): 8 s on 4 vCPUs (Intel Xeon 6975P-C).", "r²SCAN DFPT electron–phonon coupling with its ground state, Boltzmann resistivity and Eliashberg equations (5 atoms, 864 k-points, 32-point q-mesh, 16,384-point fine k- and q-mesh): 45 min on 60 vCPUs (Intel Xeon).", "Together these used 45 vCPU-hours."]}}